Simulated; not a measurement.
{"title": "Selective deposition: binding and first reactions of MoO₂(acac)₂ [bis(acetylacetonato)dioxomolybdenum] on bare Ru(0001)", "notation": "A star marks what is bound to the surface. acac is acetylacetonato.", "series": [{"series": "Selective deposition: MoO₂(acac)₂ [bis(acetylacetonato)dioxomolybdenum] on each surface", "what_changes": "the surface"}, {"series": "Selective deposition: each precursor on bare Ru(0001)", "what_changes": "the precursor"}], "method": {"slab": "The slab was cut from the bulk crystal, with 4 atomic layers. The lowest 2 are held at the bulk's places. Its pattern was then repeated in a wider cell. For this record DFT relaxed all but the 50 held atoms of the slab's 100 (Ru₁₀₀), in a periodic cell of 13.49 by 13.49 Å at 120° (1.57 nm²) that is 30 Å high.", "dft": "Plane-wave PAW DFT, with a cutoff of 540 eV (around which the plane waves fade out), a 3×3 mesh of k-points shifted from Γ by 0.5 and 0.5 of a step, Gaussian smearing of 0.2 eV and a dipole correction. Each gas is one molecule in a box, at the same cutoff. Structures were converged on r²SCAN+rVV10's own forces, to 0.03 eV/Å unless a doubt says otherwise, by our optimiser, in which a learned potential only chooses the next point. Each energy is then a single point with a search for lower electronic states, magnetic ones included. The values in optB88-vdW, rev-vdW-DF2 and RPBE are such single points on r²SCAN+rVV10's structures, and not those methods' own minima or saddles. RPBE has no dispersion term, so can put a state that dispersion binds, as it does a large adsorbed molecule, far too high.", "search_for_poses": "Poses of the whole molecule were proposed by the learned potential PET-MAD-S 1.6.0 and another learned potential, from 240 starts and by brief heating. DFT relaxed 7 of the lowest. The bound state is the lowest that stayed whole, of those and of the reactions' own starts, and a lower one may exist.", "search_for_reactions": "The sorts of reaction were chosen by rule, from the molecule's groups and the face's sites. Each was searched with the potential PET-MAD (PET-MAD-S 1.6, learned from r²SCAN without spin), with D3(BJ) added, from many docked starts at a few sites of each kind and from the lowest poses, by climbing from half-made bonds and by driving them. DFT followed the likeliest paths of the likeliest sorts, going by their tops and by how firmly their products are held. A product is its own path's, where one was joined, and a lower one may lie at another site. A saddle has a negative curvature in DFT, and was followed down on both sides unless its outcome says otherwise. No barrier was searched for between the gas, the bound state and a path's own start. A lower path, or another reaction altogether, may exist.", "warnings": "The optimiser's points go through the program's interface for dynamics, which can warn of a trajectory's energy whenever the search jumps to an unrelated structure. A real change of electronic state at a given structure shows against its single point, and is then listed as a doubt.", "states": "All of these are r²SCAN+rVV10's, unless a key names another method. An atom's number is its place in the cell, and a bonded neighbour is any atom within about 1.3 times the sum of the covalent radii, which at a saddle can be a mere contact. Energies count from the surface before the step, with any arriving gas far away. An imaginary wavenumber is from DFT's curvature along a direction that the optimiser's model gave, so its size is a lower limit. Atoms' moments are Hirshfeld's. Where a molecule has no bound empty level, its LUMO is a state of its box. A d band's centre is taken from 10 eV below the Fermi level to 5 eV above. The dipole is the whole cell's, and is positive where its positive end is on top. Lists of vibrations hold the other atoms still, and so can give a smaller imaginary one. Positions are those of the molecule and the atoms that hold it, with the vacuum along +z."}, "known_errors": ["This method's transition states missed our check against measurements: r²SCAN+rVV10 put 18 of 19, mostly of small molecules on silicon and metals, lower against the gas than experiments do, and was off by 0.38 eV on average (76% of their mean size, or 3.7 decades in a rate at 250 °C), and rev-vdW-DF2 by 0.30 eV (59%). A second check judged r²SCAN+rVV10's mean errors by pass marks that we fixed beforehand. Its measurements are mostly of small molecules, and its desorptions mostly of weakly bound ones, near 200 K. The 55 free-energy barriers to desorption from metals were 22% off, mostly too high, which passes, but is no better than guessing one value for all (rev-vdW-DF2 was 30% off, mostly too low, and misses). Without Au and Ag r²SCAN+rVV10's error is 32%, which would miss. The 31 on bare oxides and graphite were 18% off, which passes (rev-vdW-DF2 was 29% off, and misses). The 20 prefactors of desorption were 1.5 decades off, mostly too high, which only just passes, but is no better than guessing one value for all. The 16 free-energy barriers to a first reaction on metals were 26% off, mostly too low, which misses (rev-vdW-DF2 was 26% off, mostly too low, and misses). The 14 free-energy barriers to a layer's decomposition on metals were 51% off, mostly too high, which misses, and is no better than guessing one value for all (rev-vdW-DF2 was 50% off, and misses). The worst was four times too high, in a perfect layer that left its fragments no free site, and 3 more layers gave no value. The 10 chances that a precursor reacts at a collision were 4.2 decades off, too high in 8, which misses, and is no better than guessing one value for all (rev-vdW-DF2 was 4.0 decades off, too high in 8, and misses). About half of those references are our estimates from the dose that saturates a face, whereas the calculation is for its best site. The 12 chances that H₂ or CH₄ reacts at a collision with a metal were 1.6 decades off, too high in 12, which passes (rev-vdW-DF2 was 1.0 decades off, too high in 10, and passes). The 43 full layers' densities were 27% off, which misses. On metals the outcome was right for 42 of 43 molecules that react on heating, and 18 of 27 that leave whole, which misses. Another 5 of its slowest cases hadn't ended. No rate was checked for a precursor of Mo, Ru or Hf, on a native oxide, or for any precursor on a layer.", "In r²SCAN+rVV10, 39 bound states moved by 0.02 eV on average (1% of the binding), and by 0.2 eV at most. The tops of 34 fastest reactions moved by 0.11 eV (11% of the barrier): four were lower by 0.1 to 0.5 eV, and three were higher, the worst by 0.8 and 1.2 eV. Once a slower reaction's top fell by 0.5 eV, which made it the fastest. Both searches share their potentials and their rules for sites, so they can miss the same path.", "Outside the rates, energies are electronic ones, extrapolated to no smearing, with no zero-point, thermal or entropy terms and no spin–orbit coupling. They hold for this slab and coverage, and the slab's size wasn't varied for this case.", "The face is one ideal slab, without steps, defects or impurities other than any that its description names, and it carries one such molecule in each cell.", "These are calculated steps on ideal slabs, and no forecast of whether or where a film grows, even where the methods agree. A rule that we built on such steps called 22 of 50 published cases of selective deposition rightly (44%), where always saying “no selectivity” gets 25."], "binding": {"value": {"quantity": "adsorption energy, which is negative where it binds. With its sign turned it's the barrier to desorption, if none lies in the way of adsorption", "eV": {"r²SCAN+rVV10": -3.94, "optB88-vdW": -3.15, "rev-vdW-DF2": -3.2, "RPBE": 0.18}, "agreement": "The slab's 3 methods with dispersion agree on the sign, and span 0.79 eV, or 20% of r²SCAN+rVV10's value. RPBE, without dispersion, has the opposite sign to r²SCAN+rVV10."}, "relaxed_poses_above_the_lowest_in_r²SCAN+rVV10_eV": "0.00 (it reacted), 0.32, 0.40, 0.40, 0.40, 0.41, 0.41. These are the relaxations' own energies, before any search for a lower magnetic state.", "held_by": "2 bonds between its Mo and the face's Ru, 5 bonds between its O and the face's Ru and 3 bonds between its C and the face's Ru", "shortest_distances_Å": {"its Mo to the face's Ru": 2.72, "its O to the face's Ru": 2.01, "its C to the face's Ru": 2.22}, "its_most_stretched_bond": "Mo–O, by 21%", "states": {"the surface alone": {"bonded_neighbours_Å": {"Ru98": "9 Ru at 2.57 to 2.70"}, "bader_charges_e": {"Ru98": -0.06}, "work_function_eV": 5.14, "d_band_centres_from_the_fermi_level_eV": {"Ru98": -1.65}, "dipole_e_Å": 0.04}, "the free molecule": {"bonded_neighbours_Å": {"Mo101": "O102 1.69, O103 1.69, O110 2.01, O124 2.01, O120 2.22, O106 2.22", "O103": "Mo101 1.69"}, "bader_charges_e": {"Mo101": 2.76, "O103": -0.8}, "homo_lumo_gap_eV": {"r²SCAN+rVV10": 3.36}}, "the bound molecule": {"bonded_neighbours_Å": {"Ru98": "O103 2.01, 9 Ru at 2.60 to 2.83, Mo101 2.72", "Mo101": "O102 1.67, O124 2.03, O103 2.05, O110 2.10, O120 2.12, O106 2.21, Ru98 2.72, Ru97 3.26", "O103": "Ru98 2.01, Ru93 2.06, Ru94 2.13, Mo101 2.05"}, "bader_charges_e": {"Ru98": 0.11, "Mo101": 2.37, "O103": -1.02, "sum over the atoms from the gas": -1.15}, "work_function_eV": 3.8, "dipole_e_Å": 1.19}}, "vibrations": {"method": "r²SCAN+rVV10, harmonic, with imaginary wavenumbers written as negative", "moving_atoms": "C10H14MoO6", "zero_point_energy_less_the_reactants_eV": -0.04, "wavenumbers_per_cm": [3199, 3143, 3143, 3140, 3105, 3095, 3076, 3061, 3040, 3028, 2997, 2980, 2965, 2805, 1586, 1550, 1486, 1473, 1467, 1462, 1460, 1452, 1448, 1429, 1403, 1396, 1387, 1380, 1378, 1374, 1294, 1281, 1271, 1210, 1207, 1109, 1049, 1042, 1036, 1026, 1023, 1015, 1008, 990, 968, 962, 955, 870, 859, 800, 784, 683, 665, 645, 596, 570, 558, 514, 493, 478, 472, 448, 437, 422, 419, 383, 377, 350, 300, 298, 289, 281, 273, 271, 250, 247, 226, 217, 199, 185, 176, 171, 153, 149, 127, 116, 97, 89, 80, 65, 52, 45, 34]}, "positions_Å": "Ru76 12.15 0.78 12.44; Ru77 9.37 0.85 12.42; Ru93 9.51 -3.95 12.35; Ru94 6.69 -3.91 12.36; Ru97 10.84 -1.58 12.28; Ru98 8.09 -1.51 12.35; Mo101 8.94 -1.66 14.93; O102 7.50 -1.49 15.76; O103 8.17 -3.05 13.63; C104 13.24 -0.78 15.07; C105 11.93 -0.37 14.45; O106 11.05 -1.41 14.34; C107 11.45 0.96 14.56; C108 10.04 1.32 14.48; C109 9.62 2.57 15.21; O110 9.08 0.38 14.43; H111 13.72 -1.62 14.53; H112 13.05 -1.18 16.08; H113 13.95 0.05 15.12; H114 12.10 1.69 15.03; H115 9.65 2.36 16.29; H116 10.29 3.41 15.00; H117 8.60 2.85 14.94; C118 11.28 -0.49 18.47; C119 10.70 -1.38 17.42; O120 9.90 -0.82 16.62; C121 11.09 -2.73 17.36; C122 10.59 -3.67 16.46; C123 11.10 -5.07 16.44; O124 9.70 -3.43 15.57; H125 10.47 -0.01 19.02; H126 11.93 -1.02 19.16; H127 11.85 0.31 17.98; H128 11.82 -3.07 18.08; H129 11.77 -5.28 17.27; H130 10.26 -5.76 16.45; H131 11.62 -5.23 15.49"}, "reactions": [{"sort": "scission of one of its C–H bonds", "equation": "MoO₂(acac)₂ → C₁₀H₁₃MoO₆* + H*, by C–H scission", "reacting_bonds": {"where_the_path's_search_began": "at a C bonded to one C and three H, over one Ru atom", "bonds_to_break": ["C109–H115"], "pairs_that_the_search_drew_together": ["H115–Ru95", "C109–Ru95"]}, "outcome": "One saddle was found on the path. The product has a lower form, which a learned potential found and DFT relaxed, and the way to it wasn't calculated. The reaction energy is that form's.", "values": [{"quantity": "barrier, from the bound molecule to the highest saddle", "eV": {"r²SCAN+rVV10": 0.17, "optB88-vdW": 0.23, "rev-vdW-DF2": 0.13, "RPBE": 0.18}, "agreement": "The slab's 3 methods with dispersion span 0.10 eV, or 59% of r²SCAN+rVV10's value."}, {"quantity": "energy of the highest saddle, from the reactants apart", "eV": {"r²SCAN+rVV10": -3.76, "optB88-vdW": -2.92, "rev-vdW-DF2": -3.07, "RPBE": 0.36}, "agreement": "The slab's 3 methods with dispersion agree on the sign, and span 0.84 eV, or 22% of r²SCAN+rVV10's value. RPBE, without dispersion, has the opposite sign to r²SCAN+rVV10."}, {"quantity": "reaction energy with all the products on the surface, from the reactants apart", "eV": {"r²SCAN+rVV10": -4.72, "optB88-vdW": -3.8, "rev-vdW-DF2": -3.93, "RPBE": -0.61}, "agreement": "The slab's 3 methods with dispersion agree on the sign, and span 0.92 eV, or 19% of r²SCAN+rVV10's value. RPBE, without dispersion, has the same sign as r²SCAN+rVV10."}], "states": [{"state": "the path's start", "is": "a minimum", "energy_eV": -3.8, "lengths_Å": {"C109–H115": 1.2, "H115–Ru95": 1.82, "C109–Ru95": 2.39}, "bonded_neighbours_Å": {"Ru95": "H115 1.82, C109 2.39, C108 2.40, 9 Ru at 2.66 to 2.77", "C109": "H117 1.09, H116 1.09, H115 1.20, C108 1.48, Ru95 2.39", "H115": "C109 1.20, Ru95 1.82"}, "bader_charges_e": {"Ru95": 0.03, "C109": -0.06, "H115": 0.0, "sum over the atoms from the gas": -1.23}, "moments_muB": {"cell": 0.09, "Ru95": -0.01, "C109": 0.0, "H115": 0.0}, "work_function_eV": 3.83, "dipole_e_Å": 1.16, "other_bonds_since_the_reactants": "Ru76–O103, Ru79–O102, Ru80–Mo101, Ru80–O102, Ru91–C107, Ru95–C108, Ru96–Mo101, Ru96–O103 and 2 more formed"}, {"state": "the saddle", "is": "a saddle", "energy_eV": -3.76, "lengths_Å": {"C109–H115": 1.39, "H115–Ru95": 1.72, "C109–Ru95": 2.29}, "imaginary_wavenumber_per_cm": 710, "bonded_neighbours_Å": {"Ru95": "H115 1.72, C109 2.29, C108 2.37, 9 Ru at 2.68 to 2.77", "C109": "H117 1.09, H116 1.09, H115 1.39, C108 1.45, Ru95 2.29", "H115": "C109 1.39, Ru95 1.72"}, "bader_charges_e": {"Ru95": 0.05, "C109": -0.1, "H115": -0.02, "sum over the atoms from the gas": -1.27}, "moments_muB": {"cell": 0.1, "Ru95": -0.01, "C109": 0.0, "H115": 0.0}, "work_function_eV": 3.85, "dipole_e_Å": 1.14, "other_bonds_since_the_reactants": "Ru76–O103, Ru79–O102, Ru80–Mo101, Ru80–O102, Ru91–C107, Ru95–C108, Ru96–Mo101, Ru96–O103 and 2 more formed"}, {"state": "the path's end", "is": "a minimum", "energy_eV": -4.41, "lengths_Å": {"C109–H115": 2.3, "H115–Ru95": 1.87, "C109–Ru95": 2.2}, "bonded_neighbours_Å": {"Ru95": "H115 1.87, C109 2.20, 9 Ru at 2.65 to 2.76", "C109": "H117 1.08, H116 1.09, C108 1.42, Ru95 2.20", "H115": "Ru90 1.82, Ru94 1.84, Ru95 1.87"}, "bader_charges_e": {"Ru95": 0.16, "C109": -0.11, "H115": -0.26, "sum over the atoms from the gas": -1.5}, "moments_muB": {"cell": 0.13, "Ru95": -0.01, "C109": 0.0, "H115": 0.0}, "work_function_eV": 3.9, "dipole_e_Å": 1.1, "other_bonds_since_the_reactants": "Ru76–O103, Ru79–O102, Ru80–Mo101, Ru80–O102, Ru90–H115, Ru91–C107, Ru94–H115, Ru96–Mo101 and 3 more formed"}, {"state": "the settled product", "bonded_neighbours_Å": {"Ru95": "C109 2.19, 9 Ru at 2.59 to 2.77", "C109": "H117 1.09, H116 1.09, C108 1.44, Ru95 2.19", "H115": "Ru90 1.90, Ru85 1.90, Ru89 1.90"}, "bader_charges_e": {"Ru95": 0.1, "C109": -0.15, "H115": -0.3}, "work_function_eV": 3.7, "dipole_e_Å": 1.27}], "vibrations_at_its_top": {"method": "r²SCAN+rVV10, harmonic, with imaginary wavenumbers written as negative", "moving_atoms": "C10H14MoO6Ru", "zero_point_energy_less_the_reactants_eV": -0.18, "wavenumbers_per_cm": [3205, 3156, 3142, 3138, 3121, 3101, 3098, 3076, 3075, 3069, 3029, 3009, 2947, 1740, 1576, 1554, 1509, 1470, 1469, 1463, 1461, 1447, 1444, 1439, 1426, 1386, 1377, 1372, 1369, 1303, 1285, 1253, 1199, 1174, 1117, 1090, 1047, 1039, 1032, 1028, 1025, 1012, 963, 958, 956, 905, 884, 803, 796, 700, 685, 656, 641, 588, 571, 543, 536, 528, 517, 473, 462, 452, 443, 429, 423, 408, 368, 351, 310, 294, 288, 283, 267, 259, 255, 228, 220, 204, 177, 174, 165, 164, 147, 138, 127, 123, 112, 101, 89, 88, 73, 71, 51, 44, 29, -710]}, "positions_Å": {"the saddle": "Ru76 -8.06 12.44 12.38; Ru79 -2.70 12.44 12.36; Ru80 -5.37 12.52 12.31; Ru91 -5.44 7.74 12.35; Ru95 -2.69 7.77 12.45; Ru96 -6.76 10.12 12.35; Ru100 -4.01 10.11 12.28; Mo101 -5.47 11.27 14.54; O102 -4.16 12.60 13.94; O103 -7.36 11.21 13.92; C104 -7.30 7.47 15.77; C105 -6.20 8.35 15.26; O106 -6.29 9.58 15.55; C107 -5.10 7.76 14.57; C108 -3.85 8.49 14.38; C109 -2.57 7.91 14.73; O110 -3.90 9.85 14.34; H111 -8.26 7.86 15.43; H112 -7.30 7.51 16.86; H113 -7.19 6.44 15.44; H114 -4.98 6.70 14.78; H115 -1.68 7.40 13.79; H116 -1.88 8.63 15.16; H117 -2.64 6.99 15.31; C118 -2.88 12.27 17.90; C119 -4.03 12.44 16.96; O120 -4.37 11.39 16.33; C121 -4.68 13.67 16.83; C122 -5.87 13.82 16.12; C123 -6.63 15.10 16.15; O124 -6.40 12.90 15.41; H125 -1.99 12.05 17.31; H126 -2.71 13.16 18.50; H127 -3.07 11.42 18.55; H128 -4.31 14.51 17.40; H129 -6.27 15.78 16.92; H130 -6.54 15.58 15.17; H131 -7.70 14.89 16.29", "the settled product": "Ru76 -8.09 12.52 12.35; Ru80 -5.37 12.50 12.39; Ru85 -6.77 14.81 12.32; Ru89 1.37 5.47 12.32; Ru90 -1.36 5.45 12.31; Ru91 -5.43 7.75 12.36; Ru95 -2.68 7.81 12.35; Ru96 -6.73 10.09 12.30; Ru97 -9.47 10.10 12.35; Ru100 -4.05 10.13 12.29; Mo101 -6.15 11.16 14.67; O102 -5.01 12.53 14.36; O103 -7.92 10.95 13.66; C104 -7.34 7.06 15.74; C105 -6.43 8.12 15.23; O106 -6.77 9.32 15.46; C107 -5.19 7.75 14.62; C108 -4.09 8.67 14.46; C109 -2.73 8.20 14.50; O110 -4.30 9.98 14.40; H111 -7.27 7.05 16.84; H112 -7.08 6.07 15.36; H113 -8.37 7.29 15.48; H114 -4.90 6.72 14.81; H115 0.00 4.69 13.40; H116 -2.01 8.96 14.80; H117 -2.58 7.24 14.99; C118 -4.06 12.15 18.35; C119 -5.13 12.19 17.31; O120 -5.21 11.17 16.56; C121 -5.99 13.30 17.22; C122 -7.15 13.31 16.45; C123 -8.14 14.41 16.53; O124 -7.47 12.37 15.61; H125 -4.17 11.24 18.94; H126 -3.09 12.09 17.84; H127 -4.08 13.02 19.00; H128 -5.83 14.13 17.90; H129 -8.15 14.93 15.56; H130 -9.14 13.99 16.66; H131 -7.92 15.12 17.32"}}, {"sort": "scission of its Mo–O bond", "equation": "MoO₂(acac)₂ → MoO(acac)₂* + O*", "reacting_bonds": {"where_the_path's_search_began": "with only the ligand brought to a Ru atom bonded to nine Ru", "bonds_to_break": ["Mo101–O102"], "pairs_that_the_search_drew_together": ["O102–Ru80"]}, "outcome": "One saddle was found on the path.", "values": [{"quantity": "barrier, from the bound molecule to the highest saddle", "eV": {"r²SCAN+rVV10": 0.2, "optB88-vdW": 0.18, "rev-vdW-DF2": 0.16, "RPBE": 0.21}, "agreement": "The slab's 3 methods with dispersion span 0.04 eV, or 20% of r²SCAN+rVV10's value."}, {"quantity": "energy of the highest saddle, from the reactants apart", "eV": {"r²SCAN+rVV10": -3.73, "optB88-vdW": -2.97, "rev-vdW-DF2": -3.04, "RPBE": 0.39}, "agreement": "The slab's 3 methods with dispersion agree on the sign, and span 0.76 eV, or 20% of r²SCAN+rVV10's value. RPBE, without dispersion, has the opposite sign to r²SCAN+rVV10."}, {"quantity": "reaction energy with all the products on the surface, from the reactants apart", "eV": {"r²SCAN+rVV10": -4.02, "optB88-vdW": -3.19, "rev-vdW-DF2": -3.26, "RPBE": 0.27}, "agreement": "The slab's 3 methods with dispersion agree on the sign, and span 0.83 eV, or 21% of r²SCAN+rVV10's value. RPBE, without dispersion, has the opposite sign to r²SCAN+rVV10."}], "states": [{"state": "the saddle", "is": "a saddle", "energy_eV": -3.73, "lengths_Å": {"Mo101–O102": 2.66, "O102–Ru80": 2.02}, "imaginary_wavenumber_per_cm": 50, "bonded_neighbours_Å": {"Ru80": "O102 2.02, Mo101 2.55, 9 Ru at 2.57 to 2.81", "Mo101": "O103 2.04, O124 2.05, O120 2.05, O106 2.09, O110 2.09, Ru80 2.55, Ru96 2.73, Ru100 2.81", "O102": "Ru79 2.01, Ru80 2.02, Ru84 2.02"}, "bader_charges_e": {"Ru80": 0.18, "Mo101": 1.93, "O102": -0.95, "sum over the atoms from the gas": -1.44}, "work_function_eV": 3.84, "dipole_e_Å": 1.15, "other_bonds_since_the_reactants": "Ru76–O103, Ru79–O102, Ru84–O102, Ru91–C107, Ru91–C108, Ru96–Mo101, Ru96–O103, Ru100–Mo101 and 1 more formed"}, {"state": "the path's end", "is": "a minimum", "energy_eV": -4.02, "lengths_Å": {"Mo101–O102": 3.25, "O102–Ru80": 2.03}, "bonded_neighbours_Å": {"Ru80": "O102 2.03, Mo101 2.41, 9 Ru at 2.70 to 2.84", "Mo101": "O120 2.01, O124 2.02, O103 2.05, O106 2.12, O110 2.22, Ru80 2.41, Ru96 2.61, Ru76 3.08", "O102": "Ru84 1.95, Ru79 1.97, Ru80 2.03"}, "bader_charges_e": {"Ru80": 0.07, "Mo101": 1.89, "O102": -0.92, "sum over the atoms from the gas": -1.47}, "moments_muB": {"cell": 0.18, "Ru80": -0.09, "Mo101": 0.36, "O102": 0.0}, "work_function_eV": 3.83, "dipole_e_Å": 1.17, "other_bonds_since_the_reactants": "Ru76–Mo101, Ru76–O103, Ru79–O102, Ru80–Mo101, Ru84–O102, Ru91–C107, Ru91–C108, Ru96–Mo101 and 3 more formed"}]}, {"sort": "scission of its Mo–acac bond", "equation": "MoO₂(acac)₂ → MoO₂(acac)* + acac*", "outcome": "DFT joined no sound path from the reactants to the product. A proposed top converged to a saddle, which wasn't followed down.", "values": [{"quantity": "barrier, from the bound molecule to the highest saddle", "eV": {"r²SCAN+rVV10": 0.59, "optB88-vdW": 0.6, "rev-vdW-DF2": 0.56, "RPBE": 0.5}, "agreement": "The slab's 3 methods with dispersion span 0.04 eV, or 7% of r²SCAN+rVV10's value."}, {"quantity": "energy of the highest saddle, from the reactants apart", "eV": {"r²SCAN+rVV10": -3.35, "optB88-vdW": -2.54, "rev-vdW-DF2": -2.64, "RPBE": 0.68}, "agreement": "The slab's 3 methods with dispersion agree on the sign, and span 0.81 eV, or 24% of r²SCAN+rVV10's value. RPBE, without dispersion, has the opposite sign to r²SCAN+rVV10."}, {"quantity": "reaction energy with all the products on the surface, from the reactants apart", "eV": {"r²SCAN+rVV10": -4.48, "optB88-vdW": -3.41, "rev-vdW-DF2": -3.54, "RPBE": -0.05}, "agreement": "The slab's 3 methods with dispersion agree on the sign, and span 1.07 eV, or 24% of r²SCAN+rVV10's value. RPBE, without dispersion, has the same sign as r²SCAN+rVV10."}], "states": [{"state": "the saddle", "lengths_Å": {"Mo101–O120": 2.1, "Mo101–O124": 2.2, "Mo101–Ru95": 2.62, "O120–Ru95": 2.37}, "imaginary_wavenumber_per_cm": 121, "bonded_neighbours_Å": {"Ru95": "O102 2.07, O120 2.37, Mo101 2.62, 9 Ru at 2.63 to 2.86", "Mo101": "O103 1.79, O102 2.03, O110 2.04, O106 2.08, O120 2.10, O124 2.20, Ru95 2.62, Ru90 2.72, Ru94 3.16", "O120": "C119 1.35, Mo101 2.10, Ru95 2.37", "O124": "C122 1.34, Ru86 2.07, Mo101 2.20"}, "bader_charges_e": {"Ru95": 0.22, "Mo101": 2.24, "O120": -1.16, "O124": -1.13}, "work_function_eV": 3.56, "dipole_e_Å": 1.4}, {"state": "the surface after the step", "is": "a minimum", "energy_eV": -4.48, "lengths_Å": {"Mo101–O120": 2.98, "Mo101–O124": 4.4, "Mo101–Ru80": 2.62, "O124–Ru80": 3.53}, "bonded_neighbours_Å": {"Ru80": "O106 2.17, Mo101 2.62, 9 Ru at 2.63 to 2.93", "Mo101": "O103 1.78, O102 1.82, O106 2.03, O110 2.10, Ru100 2.54, Ru80 2.62, Ru96 2.70", "O120": "C119 1.28, Ru79 2.12", "O124": "C122 1.30, Ru84 2.07"}, "bader_charges_e": {"Ru80": 0.08, "Mo101": 2.04, "O120": -1.19, "O124": -1.16, "sum over the atoms from the gas": -1.24}, "work_function_eV": 3.61, "dipole_e_Å": 1.33, "other_bonds_since_the_reactants": "Ru79–O120, Ru80–O106, Ru83–C121, Ru84–O124, Ru88–H130, Ru96–Mo101, Ru96–O103, Ru100–Mo101 and 1 more formed"}]}], "other_sorts_that_were_searched": [{"sort": "a reaction in which its Mo–O bond parts", "equation": "MoO₂(acac)₂ → MoC₁₀H₁₄O₅* + O*", "outcome": "A proposed pose had this reaction, but DFT found no way to it from the gas."}], "rates": {"about": "Rates are by transition-state theory, from each named method's energies on r²SCAN+rVV10's structures, with a value for each temperature. The spread is the range of the methods' logarithms. rev-vdW-DF2 and optB88-vdW are close kin, so their agreement shows little. Gases are ideal, with their translation, rigid rotation, symmetry number and spin. Calculated vibrations are r²SCAN+rVV10's harmonic ones, of the whole molecule and of the surface's light atoms that it engages. A small imaginary one counts as real, and any under 50 cm⁻¹ is raised to that. Estimated vibrations come from a rule of ours, which turns a gas's rigid motions into soft vibrations and is fitted to calculated ones, so their prefactors are only typical ones. On 919 calculated states, most of them outside that fit, it misses the free energy's thermal part by 12% on average (about 13-fold in a rate at 280 °C), and by far more with bulky ligands, so it's shifted to match a like calculated state where there is one. Every site is taken to cover 0.2 nm², to match the calculated one, to ignore its neighbours and to trap each molecule that strikes it while it's empty. Desorption follows from that by detailed balance. “At once” marks a constant over kT/h, about 10¹³ s⁻¹, where this theory fails and no spread is given. A reaction's rate is how fast an unreacted site is converted for good, if that were its only reaction. A product can fall back until its by-product leaves, or until a further step uses it up, which is assumed to take a second. Only the time that a site spends unreacted is counted, so a rate can exceed that step's. An H atom that splits off an arriving molecule on a metal is assumed not to return. The rate includes the wait for a molecule, so it can't exceed the collisions, and methods that all reach that limit may still differ on the barrier. Tunnelling, other conformers and a weakly bound molecule's free gliding are left out, so the spread isn't the whole error. These are single steps on an ideal face, and not rates of growth.", "celsius": [150, 250, 350, 450], "gas_pressure_Pa": 10, "log10_collisions_with_a_site_per_second": [4.2, 4.1, 4.1, 4.0], "the_whole_molecule": {"vibrations": "calculated", "entropy_of_adsorption_J_per_mol_K_at_250_C_and_1_bar": -272, "desorption": {"log10_prefactor_per_second_at_250_C": 22.1, "arrhenius_activation_energy_eV_at_250_C": {"r²SCAN+rVV10": 3.94, "rev-vdW-DF2": 3.21, "optB88-vdW": 3.15}, "log10_rate_constant_per_second": {"r²SCAN+rVV10": [-24.9, -15.9, -9.8, -5.5], "rev-vdW-DF2": [-16.1, -8.8, -3.9, -0.3], "optB88-vdW": [-15.5, -8.3, -3.4, 0.0], "spread": [9.4, 7.6, 6.4, 5.5]}}, "log10_share_of_sites_taken_if_it_did_not_react": {"r²SCAN+rVV10": [0.0, 0.0, 0.0, 0.0], "rev-vdW-DF2": [0.0, 0.0, 0.0, 0.0], "optB88-vdW": [0.0, 0.0, 0.0, 0.0], "spread": [0.0, 0.0, 0.0, 0.0]}}, "reactions": [{"equation": "MoO₂(acac)₂ → C₁₀H₁₃MoO₆* + H*, by C–H scission", "vibrations": "calculated", "over_its_transition_state_from_the_bound_molecule": {"log10_prefactor_per_second_at_250_C": 13.7, "arrhenius_activation_energy_eV_at_250_C": {"r²SCAN+rVV10": 0.07, "optB88-vdW": 0.13}, "log10_rate_constant_per_second": {"r²SCAN+rVV10": [12.8, 12.9, 13.1, 13.2], "rev-vdW-DF2": ["at once", "at once", "at once", "at once"], "optB88-vdW": [12.1, 12.4, 12.6, 12.8]}}, "log10_reverse_rate_constant_per_second": {"r²SCAN+rVV10": [2.0, 4.2, 5.7, 6.8], "rev-vdW-DF2": [3.2, 5.1, 6.5, 7.5], "optB88-vdW": [2.8, 4.9, 6.3, 7.3], "spread": [1.2, 0.9, 0.8, 0.7]}, "log10_chance_that_a_colliding_molecule_reacts_before_it_leaves": {"r²SCAN+rVV10": [0.0, 0.0, 0.0, 0.0], "rev-vdW-DF2": [0.0, 0.0, 0.0, 0.0], "optB88-vdW": [0.0, 0.0, 0.0, 0.0], "spread": [0.0, 0.0, 0.0, 0.0]}, "log10_rate_per_site_per_second_if_it_were_the_only_reaction": {"r²SCAN+rVV10": [4.2, 4.1, 4.1, 4.0], "rev-vdW-DF2": [4.2, 4.1, 4.1, 4.0], "optB88-vdW": [4.2, 4.1, 4.1, 4.0], "spread": [0.0, 0.0, 0.0, 0.0]}}, {"equation": "MoO₂(acac)₂ → MoO(acac)₂* + O*", "note": "By r²SCAN+rVV10 at 150 °C its product mostly falls back, so its rate rests on the assumed further step, and would be higher if that is quicker, as when its parts move apart on the metal or one of them desorbs.", "vibrations": "calculated and estimated", "over_its_transition_state_from_the_bound_molecule": {"log10_prefactor_per_second_at_250_C": 13.7, "log10_rate_constant_per_second": {"r²SCAN+rVV10": [11.8, 12.1, 12.4, 12.6], "rev-vdW-DF2": [12.3, 12.5, 12.7, 12.9], "optB88-vdW": [12.1, 12.4, 12.6, 12.7], "spread": [0.5, 0.4, 0.3, 0.3]}}, "log10_rate_per_site_per_second_if_it_were_the_only_reaction": {"r²SCAN+rVV10": [1.9, 1.5, 1.3, 1.2], "rev-vdW-DF2": [1.6, 1.3, 1.1, 1.0], "optB88-vdW": [1.4, 1.2, 1.0, 0.9], "spread": [0.5, 0.3, 0.3, 0.3]}}, {"equation": "MoO₂(acac)₂ → MoO₂(acac)* + acac*", "vibrations": "calculated and estimated", "over_its_transition_state_from_the_bound_molecule": {"log10_prefactor_per_second_at_250_C": 13.7, "log10_rate_constant_per_second": {"r²SCAN+rVV10": [7.2, 8.4, 9.3, 9.9], "rev-vdW-DF2": [7.5, 8.7, 9.5, 10.1], "optB88-vdW": [7.0, 8.3, 9.1, 9.8], "spread": [0.5, 0.4, 0.4, 0.3]}}, "log10_rate_per_site_per_second_if_it_were_the_only_reaction": {"r²SCAN+rVV10": [4.2, 4.1, 4.0, 3.9], "rev-vdW-DF2": [4.1, 3.8, 3.3, 2.9], "optB88-vdW": [3.8, 3.3, 2.8, 2.4], "spread": [0.4, 0.8, 1.2, 1.5]}}]}, "run_times": ["placing of the adsorbate's starts, by geometry alone: 9 s on 4 vCPUs (Intel Xeon).", "relaxations with a learned potential, and not DFT, 2 runs (131 atoms): 2 to 37 s each on one shared H100.", "anneals by molecular dynamics, and relaxations with a learned potential, and not DFT, 5 runs (131 atoms): 24 to 68 s each on one shared H100.", "search for poses with the learned potential PET-MAD-S 1.6.0 and D3 (131 atoms): 1,550 s on 16 vCPUs (AMD EPYC).", "r²SCAN+rVV10 relaxation, with the learned potential PET-MAD choosing the steps, 12 runs (100 to 131 atoms): 138 to 1,852 s each on 32 vCPUs (AMD EPYC, Intel Xeon).", "r²SCAN+rVV10 single point, with a search for lower electronic states, 14 runs (100 to 131 atoms): 888 to 7,224 s each on 32 vCPUs (AMD EPYC, Intel Xeon).", "r²SCAN+rVV10 relaxation of a molecule in the DFT code, with the learned potential PET-MAD choosing the steps (31 atoms): 45 s on 16 vCPUs (AMD EPYC).", "r²SCAN+rVV10 single point of a molecule in the DFT code, with a search for lower electronic states (31 atoms): 78 s on 16 vCPUs (AMD EPYC).", "search for the step's paths with the learned potential PET-MAD and D3(BJ), 3 runs (131 atoms): 3,263 to 3,985 s each on 32 vCPUs (AMD EPYC).", "r²SCAN+rVV10 search for saddles and their ends in the DFT code, with the learned potential PET-MAD choosing the steps, 4 runs (131 atoms): 5,823 to 54,060 s each on 32 vCPUs (AMD EPYC, Intel Xeon).", "r²SCAN+rVV10 relaxation, with the learned potential PET-MAD choosing the steps, 2 runs (131 atoms): 1,431 to 1,717 s each on 60 vCPUs (AMD EPYC, Intel Xeon).", "r²SCAN+rVV10 single point, with a search for lower electronic states, 2 runs (131 atoms): 809 to 1,131 s each on 60 vCPUs (AMD EPYC, Intel Xeon).", "rev-vdW-DF2 single point of a molecule in the DFT code, with a search for lower electronic states (31 atoms): 27 s on 16 vCPUs (AMD EPYC).", "optB88-vdW single point of a molecule in the DFT code, with a search for lower electronic states (31 atoms): 25 s on 16 vCPUs (AMD EPYC).", "RPBE single point of a molecule in the DFT code, with a search for lower electronic states (31 atoms): 47 s on 16 vCPUs (Intel Xeon).", "rev-vdW-DF2 single point, with a search for lower electronic states, 6 runs (100 to 131 atoms): 540 to 1,154 s each on 32 vCPUs (AMD EPYC, Intel Xeon).", "optB88-vdW single point, with a search for lower electronic states, 6 runs (100 to 131 atoms): 659 to 1,453 s each on 32 vCPUs (AMD EPYC, Intel Xeon).", "RPBE single point, with a search for lower electronic states, 6 runs (100 to 131 atoms): 604 to 1,688 s each on 32 vCPUs (AMD EPYC, Intel Xeon).", "rev-vdW-DF2 single points on 3 structures in the DFT code, with a search for lower electronic states, 2 runs (131 atoms): 1,242 to 1,821 s each on 60 vCPUs (AMD EPYC, Intel Xeon).", "optB88-vdW single points on 3 structures in the DFT code, with a search for lower electronic states, 2 runs (131 atoms): 1,218 to 2,289 s each on 60 vCPUs (AMD EPYC).", "RPBE single points on 3 structures in the DFT code, with a search for lower electronic states, 2 runs (131 atoms): 2,078 to 3,403 s each on 60 vCPUs (AMD EPYC, Intel Xeon).", "search for the lowest product with the learned potential PET-MAD and D3(BJ) (131 atoms): 925 s on 16 vCPUs (AMD EPYC).", "r²SCAN+rVV10 search near a path's top in the DFT code, with the learned potential PET-MAD choosing the steps, 2 runs (131 atoms): 1,466 to 5,875 s each on 32 vCPUs (AMD EPYC, Intel Xeon).", "r²SCAN+rVV10 force constants by finite differences in the DFT code, 29 runs (100 to 131 atoms): 1,118 to 3,895 s each on 32 vCPUs (AMD EPYC, Intel Xeon).", "r²SCAN+rVV10 force constants by finite differences in the DFT code (31 atoms): 1,610 s on 16 vCPUs (AMD EPYC)."]}